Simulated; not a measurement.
{"formula": "C8H8Cu2N8", "space_group": "P2_1/c", "property": "point defect", "of": {"defect": "N vacancy", "site_is_one_of": [["N", "4e", 0.0555, 0.2013, 0.7207], ["N", "4e", 0.2914, 0.5657, 0.1319], ["N", "4e", 0.304, 0.0234, 0.2118], ["N", "4e", 0.3176, 0.0388, 0.6004]]}, "method": {"name": "r²SCAN+rVV10 supercell at one k-point, searched from several starting structures in PBEsol, corrected for its size, and set against HSE06's band edges", "program": "VASP 6.6.1, with our DFT code for the band edges and the permittivity, and pydefect 0.10.1 for the correction", "known_error": "Seven anion vacancies' levels were 0.6 eV from measured ones on average; formation energies were 0.5 eV off for Schottky and Frenkel pairs, nearly all in halides, and a like calculation of neutral oxygen vacancies was 0.8 eV off."}, "notes": ["Charges from +3 to −3 were calculated, in a supercell of 104 atoms whose images lie 8.4 Å apart. There, at one mean-value k-point, away from Γ, VASP relaxed 21 defect structures with PBEsol, and then, with r²SCAN+rVV10, the best at each charge that the defect held. A relaxation stops, often at its first step in the second functional, once it is predicted to gain under 4 meV more in the first or 8 meV in the second, and that gain is counted. One that runs out of steps may have up to 50 meV left. The size correction (after Kumagai and Oba) uses a static permittivity of 3.6 to 3.9 by axis. Of the four sites that N has, only three were calculated.", "The remaining notes are on the crystal's structure and ground state.", "The gap in r²SCAN+rVV10 is typically 20 to 30% too narrow, by our tests."], "caution": "Some of these results are doubtful; see the notes after them.", "values": {"stable_charges": null, "transition_levels": null, "formation_energy_with_fermi_level_at_valence_band_top_eV": null, "formation_energy_with_fermi_level_in_mid_gap_eV": null}, "structure": {"cell": {"a": 5.961, "b": 12.711, "c": 8.429, "beta": 118.93}, "sites": [["Cu", "4e", 0.038, 0.1526, 0.4962], ["C", "4e", 0.0302, 0.0286, 0.0878], ["C", "4e", 0.0597, 0.2461, 0.3364], ["C", "4e", 0.4382, 0.5622, 0.8049], ["C", "4e", 0.479, 0.1013, 0.2545], ["N", "4e", 0.0555, 0.2013, 0.7207], ["N", "4e", 0.2914, 0.5657, 0.1319], ["N", "4e", 0.304, 0.0234, 0.2118], ["N", "4e", 0.3176, 0.0388, 0.6004], ["H", "4e", 0.0227, 0.6115, 0.4368], ["H", "4e", 0.0694, 0.0083, 0.8468], ["H", "4e", 0.3504, 0.637, 0.8017], ["H", "4e", 0.4294, 0.1803, 0.202]], "relaxed_in": "r²SCAN+rVV10", "starting_structure": "a measured one from the Crystallography Open Database"}, "ground_state": {"method": "r²SCAN+rVV10", "program": "our DFT code", "energy_above_hull_meV_per_atom": 247, "magnetic_order": "none"}, "notes_on_the_results": {"notes": ["The band edges are HSE06's, by our DFT code, 4.1 eV apart. Aligned by the mean electrostatic potential, HSE06's valence-band top lies 0.82 eV below r²SCAN+rVV10's, and its conduction-band bottom 0.51 eV above r²SCAN+rVV10's, whose gap is 2.76 eV with the supercell's settings. Unless it is said below, a deep level stays put while those edges move, so its depth changes by that edge's shift.", "The defect's levels aren't settled, since at a charge of −3 the whole cell rearranged. Started from the same rearrangement, the perfect supercell gains nothing that matters in PBEsol, so the rearrangement is the defect's own, and reaches too far for this cell.", "The study goes on without counting those runs of the defect, so none of the numbers below is settled. That leaves no calculated state at a charge of −3, though one there may be stable. It may lie far lower, so any formation energy below may be far too high, and any charge beyond those that were calculated is a guess. As the Fermi level rises through the gap, the defect's charge goes from +1 to 0, then −1. (+1/0) lies 0.34 eV above the valence-band top and 3.75 eV below the conduction-band bottom. (0/−1) lies 2.06 eV above the valence-band top and 2.03 eV below the conduction-band bottom. A missing state could only deepen the donor level.", "At a charge of +1, its nearest C (at first 1.31 Å away) moves about 0.05 Å outwards, and its nearest N (at first 1.38 Å away) moves about 0.15 Å inwards. At a charge of 0, with one unpaired electron and 45% of the atoms' spin on one Cu, its nearest C (at first 1.31 Å away) moves about 0.15 Å outwards, and its nearest N (at first 1.38 Å away) moves about 0.2 Å inwards. At a charge of −1, its nearest C (at first 1.31 Å away) moves about 0.35 Å outwards, and its nearest N (at first 1.38 Å away) moves about 0.25 Å inwards.", "Formation energy, not settled: 2.40 eV with the Fermi level in mid-gap (2.06 eV at the valence-band top and 0.37 eV at the conduction-band bottom), with a chemical potential, counted from the element at 0 K, of −0.13 eV for N, in equilibrium with elemental C, solid C₃H₆N₆ and solid NH₃ from the Materials Project. By these energies the crystal can't form from H₂ and N₂ at 1000 K and 1 bar (−0.71 eV for H and −1.03 eV for N), so, of the growths that its competing phases allow, the one that needs the least of those gases is taken, whether or not it is the best. Under the conditions that favour it least, it costs 0.13 eV more. These energies put the crystal 247 meV per atom above its competing phases of other formulas, so it is taken as level with them, which narrows the chemical potentials' range or fixes them.", "At a charge of −1 the defect can capture a hole from the valence-band top, which frees 2.06 eV. Its luminescence isn't settled, since its levels aren't, so these numbers are only for information. The atoms then move, by 5.6 amu^½ Å in mass-weighted distance, and give 0.47 eV to phonons, so the emission peaks at 1.59 eV. Of that relaxation, 0.09 eV is the correction for the cell's size, mostly for the ions' polarisation beyond it. The motion and its forces are only those within the cell. By the forces that set off that motion, the phonons' mean energy is 66 meV, and so the Huang–Rhys factor is 7.1. That makes the band 0.42 eV wide at half its height in the cold, and 0.45 eV at 300 K. The two states' parabolas cross 1.3 eV up, which is the classical barrier to capture without light. Any error in HSE06's gap passes into these energies.", "At a charge of −2 and −3 at least one starting structure didn't settle, or rearranged the whole cell, and is left out. It didn't settle on every site, so a lower one may have been missed. (+1/0) lies inside r²SCAN+rVV10's own valence band, and is in the gap only if it really stays put while that edge moves to HSE06's.", "These further numbers aren't settled. A state at a charge of −3 isn't counted, since the whole cell rearranged, and some of the charge is in a band. If it is counted, then by r²SCAN+rVV10's own states, at +1, 0, −1, −2 and −3, the uncounted state at a charge of −3 misses being stable by 2.19 eV. A carrier in a wide orbital is counted from its band edge there, and moves with it from r²SCAN to HSE06. The energy of so spread an electron depends on the cell. At its one k-point, the perfect crystal's lowest empty level lies 0.09 eV above the conduction-band bottom."]}, "run_times": {"this_property": ["Our DFT code, r²SCAN single point, 2 runs (52 atoms): 8 s (24 k-points) and 11 s (90 k-points) on 16 vCPUs (AMD EPYC).", "Our DFT code, r²SCAN single point with band energies, 3 runs (52 atoms): from 10 s (24 k-points, bands at 22 k-points) to 23 s (24 k-points, bands at 60 k-points) on 16 vCPUs (AMD EPYC), summing to 43 s.", "Our DFT code, HSE06 single point with band energies (52 atoms, 24 k-points, bands at 4 k-points): 3.0 min on 32 vCPUs (AMD EPYC).", "Our DFT code, r²SCAN DFPT Γ-point phonons, permittivity and Born charges with their ground state (52 atoms, 40 k-points, further k-points of its own for the field's response): 3.8 min on 16 vCPUs (AMD EPYC).", "pydefect, finite-size charge corrections, 21 runs: 2 to 3 s each on 4 vCPUs (AMD EPYC), summing to 49 s.", "Its runs, timed or not, include those on the perfect crystal, and any on an element, but not those behind its hull of competing phases."]}}